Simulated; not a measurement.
{"conductor": "CoSi2 (fluorite)", "grain_boundary": "asymmetric 27.8° boundary (2 -8 7)/(-10 4 1) (Σ13)", "series": ["Asymmetric high-angle grain boundaries in CoSi2 (fluorite)", "The asymmetric 27.8° boundary (2 -8 7)/(-10 4 1) (Σ13) in cubic conductors"], "method_of_the_energies": "Plane-wave PAW DFT in our DFT code, at 0 K, without vibrations or spin–orbit coupling. The periodic cell has 366 atoms, and two boundaries about 15 Å apart, which an inversion makes alike. r²SCAN relaxed its atoms (to 0.015 eV/Å, on a coarser mesh, and without the program's test for saddles) and its third vector. The energies are single points on a mesh of 14 k-points in the whole zone, in a single layer along the normal, with a Gaussian smearing of 0.15 eV extrapolated to none, and with the search for lower electronic states on. Those in PBEsol and RPBE are on r²SCAN's structures, scaled evenly to each method's own bulk volume. The plane waves fade out smoothly around 510 eV in r²SCAN, 450 eV in PBEsol and 450 eV in RPBE. The boundary's energy is the excess over the perfect crystal, on the same k-points in the plane, so that much of their error cancels.", "method_of_the_resistance": "Landauer transmission at zero bias between two semi-infinite perfect crystals, from plane-wave PAW DFT in our DFT code, in r²SCAN, PBEsol and LAK (the meta-GGA of Lebeda, Aschebrock and Kümmel), all on one structure. The junction's potential comes from a slab of 551 atoms, with about 15 Å or more of each crystal, k-points that span 38 Å or more, a Gaussian smearing of 0.1 eV and no search for lower electronic states. Each crystal's potential comes from a bulk run of its own. The plane waves fade out smoothly around 510 eV in r²SCAN, 390 eV in PBEsol and 570 eV in LAK. The conductance per area, G, is averaged over the electrons' energies at 300 K, with the atoms at rest, and is summed over 32 inequivalent k-points in r²SCAN, on a fixed mesh of 10×6. With G₁ and G₂ the perfect crystals' ballistic conductances, the specific resistance is 1/G − (1/G₁ + 1/G₂)/2, a formula that takes the arriving electrons' directions to be randomised. 1 fΩ m² is 10⁻¹⁵ Ω m². The junction is one boundary of the periodic cell, cut midway to the next on each side, and not relaxed again. The program's second, refined self-consistent run was left out.", "structure_found_by": "Learned potentials only proposed the structures. 4 independent searches, and one more from their best, made 6,015 trials on the learned PET-MAD-XS, many with annealing, that varied the grains' slide and the boundary's number of atoms, and exchanged unlike atoms, at the crystal's own composition. The learned PET-MAD ranked the best, and another learned potential annealed the lowest again. r²SCAN relaxed 31 candidates, and this is the lowest that ended soundly, as the relaxation's mesh ranked them. No larger repeat was tried, and the search kept the boundary to a layer about 10 Å thick.", "tests": "These tests began from our usual meshes, which have a single layer of k-points along the normal. We tested one randomly drawn high-angle boundary in each of nine conductors, in r²SCAN. Grains about 1.7 times as thick changed the energy by at most 3%. Outside MoSi2, they changed the resistance by 4% in Cu and by under 2% in the rest. In six, 18 Å of each crystal in place of 11, and a finer sum over k-points, each changed the resistance by under 1%. MoSi2's changed by 7% with a longer slab and by 2% with a finer sum. Searches twice as long, from other seeds, changed the energy by at most 1.9% for eight boundaries in elemental metals and eight in compounds, but two of their resistances by 5 and 9%. For one boundary each in CoAl, RhAl, IrAl, NiSi and NiSi2, 22 Å of each crystal in place of 15 changed the resistance by at most 0.4%, though a crystal's potential had strayed by up to 0.5 eV. On 15 ordered grain boundaries in 11 conductors, 25 Å of each crystal in the slab changed the resistance by at most 0.5%. As a second code, SIESTA with TBtrans repeated 21 of our smaller general boundaries and faults in PBEsol, on the same structures and by the same formula. Of those, 9 had guests, and all were drawn at random. Our DFT code's whole resistance differed from SIESTA's by a median 0.9%, and by at most 19%.", "lab_check": "We found no usable measurement of the resistance of a boundary or fault in such a compound. On elemental metals' clean boundaries this method missed its lab check, as in earlier studies, since real polycrystals resisted up to several times as much. These energies haven't been compared with measurements.", "geometry": {"chosen": "At random, from the boundaries with unlike planes on the two sides that fit a small periodic cell, are turned by over 15° and lie over 10° from a symmetric one, leaving out those near Σ3 to Σ11. It stands for a general boundary, but isn't a draw from a real film's.", "lower grain": {"plane": "(2 -8 7)", "along_x": "[3 -1 -2]"}, "upper grain": {"plane": "(-10 4 1)", "along_x": "[-1 -3 2]"}, "disorientation_deg": 27.8, "that_smallest_equivalent_rotation's_axis_from_the_boundary's_normal_deg": 46, "sigma": 13, "largest_strain_of_either_grain_in_the_plane_percent": 0.0, "r²SCAN_lattice_constants_A": [5.316, 5.316, 5.316]}, "doubts": ["Some of these results are doubtful; see the notes after them."], "energy_J_m2": {"r²SCAN": 1.4, "PBEsol": 1.29, "RPBE": 1.13}, "resistance": {"r²SCAN": {"specific_resistance_fOhm_m2": 2.04, "conductance_per_fOhm_m2": 0.3046, "perfect_crystal's_ballistic_conductance_per_fOhm_m2": {"lower grain": 0.805, "upper grain": 0.801}, "percent_of_channels_reflected": {"lower grain": 62.2, "upper grain": 62.0}, "percent_that_must_reflect_for_want_of_a_channel_at_the_same_wavevector_of_this_cell": {"lower grain": 4.0, "upper grain": 3.0}, "change_in_the_resistance_on_every_other_k_point_percent": 1.2}, "PBEsol": {"specific_resistance_fOhm_m2": 1.93, "conductance_per_fOhm_m2": 0.3162, "perfect_crystal's_ballistic_conductance_per_fOhm_m2": 0.811, "percent_of_channels_reflected": 61.0, "percent_that_must_reflect_for_want_of_a_channel_at_the_same_wavevector_of_this_cell": 4.0, "change_in_the_resistance_on_every_other_k_point_percent": 1.5}, "LAK": {"specific_resistance_fOhm_m2": 2.14, "conductance_per_fOhm_m2": 0.2942, "perfect_crystal's_ballistic_conductance_per_fOhm_m2": {"lower grain": 0.798, "upper grain": 0.794}, "percent_of_channels_reflected": {"lower grain": 63.2, "upper grain": 62.9}, "percent_that_must_reflect_for_want_of_a_channel_at_the_same_wavevector_of_this_cell": {"lower grain": 4.0, "upper grain": 3.0}, "change_in_the_resistance_on_every_other_k_point_percent": 1.0}}, "its_range_across_methods_as_percent_of_their_mean": 10.5, "resistivity_that_one_such_boundary_across_a_line_every_10_nm_would_add_uOhm_cm": {"r²SCAN": 20.4, "PBEsol": 19.3, "LAK": 21.4}, "resistance_over_that_of_a_wall_that_scatters_every_electron_at_random": {"r²SCAN": 1.6, "PBEsol": 1.6, "LAK": 1.7}, "copper_by_the_same_methods": {"of": "the same boundary", "specific_resistance_fOhm_m2": {"r²SCAN": 0.178, "PBEsol": 0.178, "LAK": 0.182}, "this_one's_over_that": {"r²SCAN": 11, "PBEsol": 11, "LAK": 12}}, "another_form_of_this_boundary": {"about": "In r²SCAN, the highest form on which one of the searches ended, as the relaxation's mesh ranked them.", "energy_J_m2": 1.44, "specific_resistance_fOhm_m2": 1.86}, "the_boundary": {"about": "In r²SCAN, against the perfect crystal with as many atoms. An atom is disturbed if its dozen or so nearest neighbours lie, as a root mean square, over 0.23 Å from their places on either side, where one of the wrong element counts as missing.", "repeat's_area_A2": 152.8, "excess_volume_A3_per_A2": 0.2, "disturbed_atoms_per_nm2": 58.2, "thickness_of_their_layer_A": 8.1, "change_in_pairs_within_2.48_A_per_nm2": {"Si–Si": 9.2, "Si–Co": -17.7, "Co–Co": 0.0}, "shortest_distances_A": {"Si–Si": {"here": 2.3, "in_the_bulk": 2.66}, "Si–Co": {"here": 2.13, "in_the_bulk": 2.3}, "Co–Co": {"here": 2.52, "in_the_bulk": 3.76}}, "roomiest_hole's_distance_to_its_atoms_A": {"here": 2.42, "in_the_bulk": 2.3}}, "structure": {"repeat_in_the_plane_A": [[9.9445, 0.0, 0.0], [-4.2619, 15.3666, 0.0]], "lower_crystal": {"fills_the_heights_below_A": -0.061, "vectors_A": [[9.9445, 0.0, 0.0], [-4.2619, 15.3666, 0.0], [2.131, -3.0865, 0.2457]], "atoms_A": [["Co", -1.065, -3.054, -0.369], ["Si", -1.065, -0.755, -0.246], ["Si", -1.065, 3.842, 0.0]]}, "atoms_between_A": [["Si", -1.059, 3.84, -0.04], ["Si", -3.203, 11.527, 0.04], ["Co", -1.063, 6.136, 0.121], ["Si", 1.067, 0.748, 0.242], ["Si", -1.073, 8.434, 0.248], ["Co", 1.07, 3.047, 0.325], ["Si", 1.069, 5.345, 0.464], ["Si", -1.08, 13.03, 0.537], ["Co", -1.064, 15.326, 0.632], ["Si", 3.193, 2.258, 0.708], ["Si", 1.056, 9.939, 0.742], ["Co", 1.062, 12.244, 0.866], ["Si", 3.206, 6.859, 0.967], ["Si", 1.072, 14.549, 0.99], ["Co", 3.197, 9.155, 1.121], ["Si", 5.329, 3.784, 1.212], ["Si", 3.193, 11.46, 1.269], ["Co", 5.343, 6.084, 1.35], ["Si", 7.452, 0.683, 1.468], ["Si", 5.34, 8.385, 1.495], ["Co", 7.46, 2.994, 1.55], ["Si", 7.476, 5.295, 1.731], ["Si", 5.301, 12.965, 1.764], ["Co", 5.325, 15.264, 1.845], ["Si", -0.356, 2.198, 1.916], ["Si", -2.49, 9.886, 1.97], ["Co", -2.525, 12.186, 2.156], ["Si", -0.344, 6.791, 2.207], ["Si", -2.48, 14.497, 2.248], ["Co", -0.373, 9.084, 2.35], ["Si", 1.775, 3.705, 2.414], ["Si", -0.371, 11.389, 2.436], ["Co", 1.788, 5.991, 2.554], ["Si", 1.764, 8.291, 2.682], ["Si", 3.901, 0.616, 2.718], ["Co", 3.894, 2.916, 2.792], ["Si", 3.927, 5.223, 2.926], ["Si", 1.77, 12.896, 2.954], ["Co", 1.786, 15.193, 3.099], ["Si", 6.038, 2.128, 3.131], ["Si", 3.905, 9.81, 3.203], ["Co", 3.896, 12.098, 3.396], ["Si", 6.071, 6.744, 3.426], ["Si", 3.917, 14.406, 3.45], ["Co", 6.065, 9.065, 3.596], ["Si", 8.18, 3.651, 3.633], ["Si", 6.037, 11.337, 3.8], ["Co", 8.207, 5.962, 3.841], ["Si", 0.346, 0.553, 3.912], ["Si", -1.766, 8.25, 3.991], ["Co", 0.357, 2.849, 4.001], ["Si", 0.385, 5.161, 4.19], ["Si", -1.827, 12.838, 4.205], ["Co", -1.764, 15.143, 4.388], ["Si", 0.333, 9.738, 4.413], ["Si", 2.485, 2.082, 4.419], ["Co", 0.313, 12.051, 4.515], ["Si", 2.499, 6.647, 4.612], ["Si", 0.367, 14.407, 4.7], ["Co", 2.443, 8.965, 4.768], ["Si", 4.602, 3.596, 4.834], ["Si", 2.43, 11.229, 4.948], ["Co", 4.678, 5.866, 5.038], ["Si", 4.582, 8.163, 5.057], ["Si", 6.77, 0.454, 5.173], ["Co", 6.724, 2.778, 5.206], ["Si", 6.839, 5.042, 5.391], ["Si", 4.532, 12.651, 5.488], ["Si", 8.851, 1.974, 5.545], ["Co", 4.638, 15.011, 5.568], ["Si", 6.706, 9.598, 5.74], ["Si", -3.195, 14.279, 5.816], ["Si", -1.081, 6.581, 5.965], ["Si", -1.136, 11.142, 5.986], ["Si", 1.037, 3.52, 6.067], ["Co", -3.274, 12.003, 6.105], ["Co", -1.036, 8.913, 6.152], ["Co", 1.107, 5.831, 6.294], ["Si", 1.039, 8.069, 6.326], ["Si", 3.186, 0.471, 6.484], ["Si", 0.935, 12.822, 6.491], ["Co", 3.172, 2.851, 6.511], ["Si", 3.213, 5.151, 6.616], ["Si", 5.241, 1.959, 6.645], ["Co", 1.129, 15.091, 6.912], ["Si", 3.072, 9.393, 6.976], ["Si", 5.533, 6.239, 7.074], ["Si", 3.291, 14.007, 7.084], ["Co", 2.953, 11.717, 7.138], ["Co", 5.235, 8.492, 7.201], ["Si", 7.362, 3.26, 7.339], ["Si", 5.085, 10.846, 7.372], ["Si", -0.088, 0.354, 7.565], ["Co", -0.391, 2.568, 7.618], ["Co", 7.546, 5.565, 7.65], ["Si", -0.333, 4.908, 7.704], ["Si", 7.565, 7.933, 7.737], ["Co", -1.176, 12.348, 7.86], ["Co", 2.529, 7.199, 7.945], ["Si", -3.364, 13.172, 8.083], ["Si", -0.373, 10.011, 8.151], ["Si", 1.803, 2.085, 8.188], ["Si", 4.03, 3.434, 8.517], ["Co", -2.096, 15.171, 8.588], ["Si", 1.054, 12.145, 8.699], ["Co", 5.898, 1.673, 8.716], ["Co", 1.865, 10.084, 8.972], ["Si", 4.506, 7.026, 8.977], ["Si", 2.451, 14.907, 9.025], ["Si", 8.211, 1.527, 9.154], ["Co", 5.627, 4.979, 9.177], ["Si", 5.979, 9.263, 9.18], ["Co", 4.856, 14.535, 9.374], ["Si", 1.498, 5.738, 9.391], ["Si", -2.339, 11.288, 9.456], ["Si", 4.402, 0.23, 9.517], ["Si", 0.103, 3.551, 9.553], ["Co", -1.784, 9.137, 9.742], ["Si", -1.002, 13.456, 9.757], ["Si", 2.559, 8.161, 9.939], ["Si", 7.783, 5.053, 9.998], ["Si", 3.895, 10.383, 10.041], ["Co", 2.268, 3.514, 10.099], ["Si", 6.362, 3.047, 10.281], ["Si", 5.47, 12.516, 10.332], ["Co", 1.156, 13.675, 10.402], ["Si", -0.971, 7.197, 10.538], ["Si", 2.5, 1.356, 10.588], ["Si", -3.146, 14.651, 10.634], ["Si", 0.42, 9.327, 10.662], ["Co", 4.702, 8.342, 10.76], ["Si", 4.223, 4.139, 10.929], ["Co", 8.467, 2.928, 10.972], ["Si", 1.853, 11.542, 11.001], ["Si", 3.317, 13.829, 11.196], ["Si", 5.506, 6.226, 11.203], ["Co", 1.12, 7.138, 11.285], ["Co", -2.389, 12.592, 11.31], ["Co", 4.685, 1.836, 11.312], ["Si", 9.028, 0.691, 11.446], ["Si", 6.862, 8.376, 11.551], ["Si", -1.651, 10.495, 11.782], ["Si", 0.665, 2.876, 11.814], ["Co", 3.985, 11.745, 11.824], ["Si", 1.976, 5.087, 11.927], ["Co", 7.619, 6.251, 12.049], ["Si", -0.221, 12.796, 12.075], ["Si", 1.161, 15.096, 12.213], ["Si", 3.27, 7.389, 12.275], ["Co", 1.215, 0.737, 12.322], ["Si", 6.891, 1.958, 12.463], ["Co", 0.474, 10.66, 12.558], ["Si", 4.704, 9.663, 12.579], ["Co", 4.098, 5.323, 12.802], ["Si", 8.338, 4.206, 12.821], ["Si", 6.092, 11.816, 12.839], ["Si", -0.212, 6.379, 13.001], ["Co", 3.318, 15.221, 13.002], ["Si", -2.368, 14.04, 13.074], ["Si", 3.367, 0.958, 13.148], ["Si", 1.165, 8.569, 13.196], ["Si", 4.754, 3.16, 13.381], ["Co", 6.865, 9.723, 13.39], ["Si", 2.579, 10.872, 13.487], ["Co", 0.567, 4.288, 13.584], ["Si", 6.201, 5.418, 13.706], ["Si", 3.992, 13.1, 13.721], ["Co", -0.223, 14.232, 13.85], ["Si", 5.447, 15.305, 13.932], ["Si", 7.597, 7.61, 13.942], ["Co", 3.277, 8.76, 14.106], ["Si", 1.242, 2.15, 14.171], ["Si", -0.931, 9.865, 14.226], ["Co", 6.859, 3.285, 14.313], ["Si", 2.698, 4.431, 14.415], ["Si", 0.474, 12.082, 14.439], ["Co", 6.121, 13.218, 14.634], ["Si", 1.922, 14.345, 14.658], ["Si", 4.06, 6.659, 14.689], ["Co", -0.239, 7.754, 14.829], ["Si", 7.603, 1.186, 14.918], ["Si", 5.417, 8.876, 14.961], ["Co", 3.369, 2.306, 15.019], ["Si", -0.919, 3.426, 15.151], ["Si", -3.076, 11.116, 15.229]], "upper_crystal": {"fills_the_heights_above_A": 15.252, "vectors_A": [[-9.9445, 0.0, 0.0], [4.2619, -15.3666, 0.0], [3.5516, -5.4505, 0.2457]], "atoms_A": [["Co", -0.222, 1.328, 15.804], ["Si", -0.932, 3.429, 15.19], ["Si", -2.353, 7.632, 13.961]]}}, "notes_on_the_results": {"doubts": ["Fewer than two of the independent searches ended on a form that r²SCAN puts within 0.03 J/m² of this one, so a lower one may well exist.", "In r²SCAN another form, within 0.04 J/m² of this one, resists 9% less."]}, "run_times": ["r²SCAN relaxation of the bulk, in our DFT code (3 atoms): 9 s on 16 vCPUs (AMD EPYC).", "search for the boundary's low forms, on the learned potentials PET-MAD-XS and PET-MAD, 5 runs: 9,216 to 9,290 s each on 32 vCPUs (Intel Xeon).", "anneals by molecular dynamics, and relaxations with a learned potential, and not DFT, 3 runs (375 to 393 atoms): 383 to 662 s each on one shared H100.", "r²SCAN relaxation of a form of the boundary, in our DFT code, 31 runs (366 to 393 atoms): 18 to 40 s each on one H100.", "r²SCAN single points of the grains' perfect crystals, in our DFT code, 2 runs (3 atoms): 8 to 14 s each on one H100.", "r²SCAN single point of the bicrystal, in our DFT code, 2 runs (366 to 384 atoms): 94 to 105 s each on one H100.", "PBEsol relaxation of the bulk, in our DFT code (3 atoms): 7 s on 16 vCPUs (AMD EPYC).", "PBEsol single point of the bicrystal, in our DFT code (366 atoms): 37 s on one H100.", "PBEsol single points of the grains' perfect crystals, in our DFT code (3 atoms): 17 s on one H100.", "RPBE relaxation of the bulk, in our DFT code (3 atoms): 10 s on 16 vCPUs (AMD EPYC).", "RPBE single point of the bicrystal, in our DFT code (366 atoms): 39 s on one H100.", "RPBE single points of the grains' perfect crystals, in our DFT code (3 atoms): 12 s on one H100.", "r²SCAN transmission in our DFT code, 2 runs (551 to 560 atoms): 692 to 700 s each on one H100.", "PBEsol transmission in our DFT code (551 atoms): 298 s on one H100.", "LAK transmission in our DFT code (551 atoms): 886 s on one H100."]}